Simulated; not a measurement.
{"material": "amorphous Ga₂O₃", "defect": "interstitial H", "method": "These results are calculated by density functional theory, in the hybrid HSE06 unless a key names another functional. The film is modelled by 6 periodic cells, with no surface, which were chosen from 8 for a low energy and a wide gap. First the learned potential PET-MAD-S 1.6 quenched them from the melt at about 50 K/ps, with springs to keep hot anions from pairing. r²SCAN then aged each by keeping whichever of over 100 local disturbances lowered it, and r²SCAN+rVV10 relaxed it to zero stress. Plain r²SCAN then relaxed its atoms once more. Each site is a random hollow of a cell. The film only relaxes about the defect, and isn't melted or annealed with it, so an impurity that was there during growth may be bonded otherwise. The search can move the defect by a bond or more, and to another place at each charge. Our plane-wave PAW DFT code relaxed each charge at fixed volume and spin, first in r²SCAN (500 eV) from distorted starts and from the neighbouring charges' structures, and then in HSE06 (450 eV) from the best of those, at the k-point (¼, ¼, ¼), with Γ too for the band edges. Spin–orbit coupling and zero-point motion are left out. Charged cells have Kumagai and Oba's correction, and vertical levels that of Gake et al., both in our own code, with the film's dielectric constants from perturbation theory in r²SCAN, at Γ in one to three of its cells.", "known_error": "In our tests, mostly on vacancies, H and main-group guests in oxides and nitrides, a site's thermodynamic level in HSE06 moved by 0.05 eV in VASP at the same structures (root mean square), by 0.2 in a cell four times as large, and by 0.2 with 60% more starts, which moved a mean of six sites by 0.1. Most hardly moved, and a few by 1 eV or more. Those starts moved HSE06's vertical levels by 0.4 eV, and formation energies in both HSE06 and r²SCAN by 0.2, apart from two sites in Si₃N₄. Where we compared them, HSE06's gaps of such cells lay from about 1.5 eV under measured ones (SiO₂ and AlN) to about 1 over (Nb₂O₅), so whether a level near an edge is in a real film's gap isn't settled.", "check_against_measurements": "In HSE06, eleven vertical levels in amorphous oxides were 0.9 eV from measured absorption, photoemission and detrapping energies (root mean square), which misses our bar of 0.6, though an absorption also has the attraction that these leave out. The error in a change was 1.2 eV, against 2.1 for predicting none. HSE06's thermodynamic levels in two silicate glasses failed against redox potentials in melts: under 80% of pairs were in order, and changes were worse than predicting none. A melt compensates each charge and these cells don't, and the errors follow the defect's charge, by about 1 eV for each unit.", "definitions": "A level is the Fermi level at which two relaxed charges are equal in energy, whatever barrier lies between them. A vertical level keeps the atoms of its first charge, and has no attraction between electron and hole. Each method's edges are its own highest filled and lowest empty levels of the same cell with nothing added. They can be tail states, and they and the film's own traps can lie on the miscoordinated atoms that a fast quench leaves. U is the level at which a charge gains an electron less that at which it loses one. It is given only at sites where every carrier is on or beside the defect, so its mean needn't be the difference of the mean levels. A carrier counts as spread if under about half of it lies in a sphere of 15 atoms' volume. So small a cell can't hold a shallow, hydrogen-like state. A state with no unpaired electron is spin-restricted. Each method has its own state of each charge, which is the lowest that it found, except that one with a spread carrier has to be 0.7 eV lower to count, and one with a carrier trapped elsewhere 0.5 eV. Charges that weren't tried can be lower, as the film itself can trap further carriers. A bond is any contact within 0.45 Å of the covalent radii's sum that no third atom bridges at over 80°. Formation energies have the Fermi level at the method's own valence edge, and exchange atoms with H₂ molecules. They leave out what the glass itself gained, where undoing the defect shows a gain. An atom's spin or share is that in its Voronoi cell.", "charges_tried": ["+1", "0", "−1"], "site": "6 of 6", "place_angstrom": [10.51, 5.59, 9.94], "the_host_cells_atoms_by_number_of_bonds_in_r2scan": {"Ga": {"4": 22, "5": 18, "6": 2}, "O": {"2": 3, "3": 56, "4": 4}}, "structure_before_relaxing_made_from_the_r2scan_host": {"lattice_angstrom": [[10.767, -0.296, 0.068], [-0.297, 10.896, -0.041], [0.068, -0.041, 10.843]], "positions_angstrom": {"Ga1": [1.14, 9.29, 4.59], "Ga2": [8.13, 7.17, 9.25], "Ga3": [4.79, 4.86, 0.23], "Ga4": [2.76, 0.01, 2.78], "Ga5": [1.93, 0.48, 8.75], "Ga6": [10.46, 2.01, 8.88], "Ga7": [9.62, 10.47, 2.36], "Ga8": [2.63, 6.65, 9.75], "Ga9": [4.43, 1.13, 6.6], "Ga10": [5.37, 4.27, 3.19], "Ga11": [-0.05, 8.77, 7.74], "Ga12": [5.37, 4.88, 6.39], "Ga13": [1.69, 6.55, 6.71], "Ga14": [8.33, 4.07, 7.97], "Ga15": [5.57, 1.28, 2.25], "Ga16": [6.08, 7.31, 3.98], "Ga17": [6.95, 11.04, 4.67], "Ga18": [4.02, 10.32, 0.0], "Ga19": [9.45, 6.31, 5.85], "Ga20": [8.25, 4.19, 0.0], "Ga21": [6.28, 8.05, 6.69], "Ga22": [5.65, 3.15, 8.64], "Ga23": [2.65, 7.14, 3.75], "Ga24": [8.39, 2.48, 2.87], "Ga25": [3.41, 2.12, 11.18], "Ga26": [9.33, 2.96, 5.45], "Ga27": [10.01, 5.32, 2.82], "Ga28": [4.48, 9.49, 4.92], "Ga29": [5.53, 7.92, 10.11], "Ga30": [7.33, 6.42, 1.52], "Ga31": [8.85, 9.33, 5.57], "Ga32": [0.51, 1.8, 3.92], "Ga33": [7.67, 0.89, 7.79], "Ga34": [1.18, 8.7, 1.13], "Ga35": [2.63, 3.78, 7.97], "Ga36": [0.85, 4.3, 10.81], "Ga37": [6.8, 9.46, 1.71], "Ga38": [7.45, 1.35, 10.71], "Ga39": [3.2, 9.1, 7.88], "Ga40": [9.34, 10.01, 10.29], "Ga41": [2.76, 3.79, 5.13], "Ga42": [2.18, 4.18, 2.38], "O43": [0.66, 10.89, 3.37], "O44": [6.39, 8.95, 4.95], "O45": [4.17, 9.08, 9.45], "O46": [4.62, 4.16, 4.86], "O47": [1.85, 3.05, 0.83], "O48": [8.11, 0.2, 9.44], "O49": [8.92, 5.49, 1.32], "O50": [6.5, -0.11, 2.95], "O51": [2.04, 2.83, 3.69], "O52": [9.03, 2.27, 7.66], "O53": [2.38, 5.37, 3.85], "O54": [0.07, 2.28, 5.57], "O55": [6.5, 7.65, 8.47], "O56": [3.31, 2.58, 6.48], "O57": [-0.04, 7.01, 7.15], "O58": [5.67, 0.92, 0.41], "O59": [4.03, 4.42, 1.88], "O60": [1.33, 8.23, 2.96], "O61": [5.92, 6.48, 5.75], "O62": [3.74, 1.43, 2.11], "O63": [6.7, 3.9, 7.17], "O64": [8.67, 10.06, 3.92], "O65": [8.17, 10.5, 0.97], "O66": [7.73, 10.59, 6.42], "O67": [5.39, 0.42, 5.21], "O68": [0.04, 0.58, 9.38], "O69": [8.01, 1.86, 4.66], "O70": [8.22, 2.55, 1.02], "O71": [10.43, 9.47, 0.98], "O72": [10.1, 3.4, 10.07], "O73": [6.35, 2.79, 2.83], "O74": [1.39, 9.46, 8.58], "O75": [2.65, 9.86, 1.26], "O76": [4.5, 3.23, 10.19], "O77": [6.45, 5.7, 3.11], "O78": [9.35, 8.56, 9.07], "O79": [8.32, 7.74, 6.36], "O80": [4.35, 6.46, 10.46], "O81": [1.32, 7.36, -0.02], "O82": [1.92, 4.76, 6.51], "O83": [9.19, 4.58, 6.39], "O84": [7.26, 7.95, 2.61], "O85": [0.71, 5.12, 1.68], "O86": [3.22, 0.03, 7.41], "O87": [4.56, 8.86, 6.66], "O88": [2.82, 10.2, 4.4], "O89": [4.4, 4.49, 7.96], "O90": [2.01, 4.9, 9.48], "O91": [1.53, 2.37, 8.52], "O92": [10.02, 1.42, 2.63], "O93": [5.3, 9.14, 0.75], "O94": [4.32, 7.93, 3.7], "O95": [5.84, 1.42, 7.87], "O96": [7.25, 7.6, 0.01], "O97": [9.37, 3.82, 3.69], "O98": [3.19, 0.66, 10.14], "O99": [7.31, 2.98, 9.57], "O100": [10.65, 9.31, 6.05], "O101": [2.78, 7.21, 8.01], "O102": [6.56, 5.01, 0.49], "O103": [8.53, 5.39, 9.23], "O104": [2.04, 7.79, 5.41], "O105": [9.96, 6.56, 4.15], "H106": [10.51, 5.59, 9.94]}}, "gap_in_hse06_ev": 3.7, "gap_in_r2scan_ev": 2.48, "levels": [{"charges": "+1/0", "above_valence_edge_in_hse06_ev": null, "below_conduction_edge_in_hse06_ev": null, "notes_on_hse06": ["Here there is no value, as a carrier is spread over the cell at charge 0."]}, {"charges": "0/−1", "above_valence_edge_in_hse06_ev": null, "below_conduction_edge_in_hse06_ev": null, "notes_on_hse06": ["Here there is no value, as a carrier is spread over the cell at charge 0."]}, {"charges": "+1/−1", "above_valence_edge_in_hse06_ev": 4.1, "below_conduction_edge_in_hse06_ev": -0.4, "above_valence_edge_in_r2scan_ev": 3.13, "notes_on_hse06": ["Here it lies above the conduction edge, so charge −1 is at best metastable."]}], "vertical_levels": [{"from_charge": "−1", "to_charge": "0", "above_valence_edge_in_hse06_ev": 1.13, "below_conduction_edge_in_hse06_ev": 2.57}], "states_in_hse06": [{"charge": "+1", "unpaired_electrons": 0, "carriers": "on or beside the defect", "lowest_of_the_charges_tried_at_fermi_levels": "throughout the gap", "formation_energy_in_hse06_ev": -3.47, "formation_energy_in_r2scan_ev": -2.55, "correction_included_in_hse06_ev": 0.2, "bonds_of_the_added_H": "O at 1.00 Å", "unpaired_electrons_tried_in_either_method": [0], "starts": {"HSE06": 1, "r²SCAN": 21}, "largest_force_ev_per_angstrom": 0.015, "relaxed_positions_of_atoms_that_moved_over_0.15_angstrom": {"Ga34": [1.22, 8.84, 1.24], "Ga36": [0.86, 4.14, 10.76], "O81": [1.49, 7.32, 0.19], "O85": [0.77, 5.21, 1.55], "H106": [12.02, 6.22, 11.67]}}, {"charge": "0", "unpaired_electrons": 1, "carriers": "some spread over the cell", "bonds_of_the_added_H": "O at 1.00 Å", "atoms_with_most_spin": [{"atom": "Ga1", "spin": 0.03, "from_the_added_atom_angstrom": 4.8, "bonds": "O at 1.90, O at 1.92, O at 1.93, O at 1.97, O at 2.07 Å"}], "other_minima": [{"uncorrected_energy_over_this_in_hse06_ev": 1.22, "unpaired_electrons": 1, "carriers": "on or beside the defect"}], "unpaired_electrons_tried_in_either_method": [1], "starts": {"HSE06": 2, "r²SCAN": 34}, "largest_force_ev_per_angstrom": 0.028, "relaxed_positions_of_atoms_that_moved_over_0.15_angstrom": {"Ga34": [1.21, 8.84, 1.23], "Ga36": [0.85, 4.14, 10.75], "O81": [1.48, 7.32, 0.18], "O85": [0.76, 5.21, 1.54], "H106": [12.01, 6.22, 11.66]}}, {"charge": "−1", "unpaired_electrons": 0, "formation_energy_in_hse06_ev": 4.73, "formation_energy_in_r2scan_ev": 3.71, "correction_included_in_hse06_ev": 0.1, "bonds_of_the_added_H": "O at 0.96 Å", "shortest_new_or_shortened_unbridged_contacts_between_the_films_cations": ["Ga8–Ga34 at 2.63 Å"], "other_minima": [{"uncorrected_energy_over_this_in_hse06_ev": 0.12, "unpaired_electrons": 0}], "unpaired_electrons_tried_in_either_method": [0], "starts": {"HSE06": 2, "r²SCAN": 16}, "largest_force_ev_per_angstrom": 0.03, "relaxed_positions_of_atoms_that_moved_over_0.15_angstrom": {"Ga3": [4.67, 4.92, 0.14], "Ga8": [2.3, 6.85, 10.02], "Ga34": [1.45, 8.6, 1.01], "Ga35": [2.71, 3.86, 8.08], "Ga36": [0.78, 4.52, 10.74], "O45": [4.25, 9.22, 9.42], "O71": [10.57, 9.39, 0.96], "O80": [4.26, 6.57, 10.52], "O81": [0.26, 6.36, -0.77], "O90": [2.28, 4.89, 9.65], "O101": [2.63, 7.28, 8.22], "H106": [10.57, 6.48, 10.8]}}]}